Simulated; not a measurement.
{"formula": "Ba12MgAu6", "space_group": "Im-3", "property": "magnetic ground state among collinear orders", "method": {"name": "r²SCAN", "program": "dft", "known_error": "On metals with no moment on V to Ni or in an f shell in our tests, it told rightly whether a magnet has a net moment or is an antiferromagnet in 4 of 7, gave moments to 7 of 18 that have no magnetic order, and made weak magnets' moments several times too large. Its competing phases and elements may have used any of our builds. Put on one zero, their energies agreed within 0.13 meV per atom in nine of ten, but about one magnetic run in fifty ended in another state."}, "notes": ["The moments are spins alone, and a site's is that within a sphere whose radius is about 0.4 of its atom's shortest bond.", "The values with spin–orbit coupling rest on a further run, with no atom moved and the spins started along c. All the others leave it out.", "The polarisation is averaged over about 0.1 eV.", "r²SCAN can give a metal moments that are too large, or that the real one lacks, and can choose the wrong order."], "caution": "Some of these results are doubtful; see the notes after them.", "values": {"magnetic_order": "ferromagnetic", "kind_of_order_is_decided_in_this_method": true, "net_moment_μB_per_formula_unit": 0.79, "magnetisation_T": 0.011, "site_moments_μB": {"Mg": [0.14, -0.14]}, "spin_polarisation_at_fermi_level_percent": 9, "with_spin_orbit": {"net_spin_moment_μB_per_formula_unit": 0.97}, "without_it_on_the_same_k_points": {"net_spin_moment_μB_per_formula_unit": 0.95}, "list_of_orders": [{"order": "parallel spins", "energy_meV_per_magnetic_atom": -9.5}, {"order": "parallel spins (0.4 μB on Mg)", "energy_meV_per_magnetic_atom": 0}, {"order": "spins opposed in 3/4 of the Mg–Mg pairs at 10.22 Å (0.3 μB on Mg)", "energy_meV_per_magnetic_atom": 2.7}, {"order": "spins opposed in all of the Mg–Mg pairs at 10.22 Å (0.3 μB on Mg)", "energy_meV_per_magnetic_atom": 16.6}]}, "structure": {"cell": {"a": 11.809}, "sites": [["Ba", "24g", 0, 0.1777, 0.3117], ["Mg", "2a", 0, 0, 0], ["Au", "12e", 0.1248, 0, 0.5]], "relaxed_in": "r²SCAN", "starting_structure": "a calculated one from the Alexandria database"}, "ground_state": {"method": "r²SCAN", "program": "dft", "energy_above_hull_meV_per_atom": 26}, "notes_on_the_results": {"notes": ["By their coarse meshes of k-points, the list's energies can be several meV off.", "This is the lowest state found from five collinear starts. The list's distances and energies, per Mg, are from rougher runs with fewer k-points, on the structure relaxed from parallel spins. With the two compared states relaxed and with the full k-points, the best other state (spins opposed in all of the pairs at 10.22 Å) lies 26 meV per Mg higher. Most of the moment lies outside the spheres of the atoms that count as magnetic, so these energies aren't couplings between those atoms' spins. The list leaves out the state without moments, which lies at +256.", "In its magnetic order, a distortion shifts atoms by up to 0.06 Å, which is averaged out in the structure that is given."]}}